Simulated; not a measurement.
{"formula": "SrRuO3", "space_group": "P2_1/m", "property": "a calculation that gave no result", "of": {"calculation": "magnetocrystalline anisotropy", "settings": {"functional": "r2SCAN", "self-consistent": false}}, "method": {"name": "magnetocrystalline anisotropy, for the crystal as relaxed in r²SCAN", "program": "dft"}, "notes": ["The remaining notes are on the crystal's structure and ground state.", "r²SCAN can choose the wrong magnetic order, or give one to a crystal that really has none."], "caution": "The crystal's structure or ground state is in some doubt; see the notes after the results.", "structure": {"cell": {"a": 6.19, "b": 3.241, "c": 6.656, "beta": 101.65}, "sites": [["Sr", "2e", 0.1771, 0.25, 0.2772], ["Ru", "2e", 0.6689, 0.25, 0.1635], ["O", "2e", 0.1388, 0.25, 0.8735], ["O", "2e", 0.5487, 0.25, 0.8483], ["O", "2e", 0.7573, 0.25, 0.4417]], "relaxed_in": "r²SCAN", "starting_structure": "a calculated one from the Alexandria database"}, "ground_state": {"method": "r²SCAN", "program": "dft", "energy_above_hull_meV_per_atom": 67, "magnetic_order": "antiferromagnetic"}, "notes_on_the_results": {"notes": ["The anisotropy is not settled, since second variation couldn't be solved, and self-consistent runs alone aren't made for an order of so low a symmetry. The finest k-mesh has 40 points, with a smearing of 0.05 eV.", "The remaining notes are on the crystal's structure and ground state.", "The crystal lies 67 meV per atom above another structure of this formula, one from the Materials Project in space group Pnma.", "Without a U, the gap in r²SCAN of a compound with moments on an open d shell can be several times too narrow.", "The ground state leaves out spin–orbit coupling, which is strong on Ru, and can change or remove the moments, and with them the order and any gap."]}, "run_times": {"this_calculation": ["r²SCAN single point with force-theorem magnetic anisotropy, stopped by an error (20 atoms, 40 k-points, spin-polarised): 27 s on 16 vCPUs (AMD EPYC).", "r²SCAN single point (20 atoms, 40 k-points, spin-polarised): 42 s on 4 vCPUs (AMD EPYC).", "pymatgen, Ewald sums of magnetic dipoles: 1 s on 4 vCPUs (Intel Xeon).", "Together these used 10 vCPU-minutes."]}}